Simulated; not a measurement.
{"formula": "CsLiThSe3", "space_group": "Cmcm", "property": "band gap", "method": {"name": "HSE06, without phonons or spin–orbit coupling, but for the values that name the coupling", "program": "dft", "known_error": "In our tests on 150 semiconductors to which it gave 1 to 4 eV, HSE06 missed the measured gap by 0.3 eV on average, and was up to about 1 eV too narrow in ionic ones."}, "notes": ["HSE06's band edges were sought on its k-mesh, at points where the ground state's bands lie at or near their edges, and where its own levels pointed to a narrower gap. So a place that symmetry doesn't fix is usually taken from those bands, and is only rough.", "The change that spin–orbit coupling makes to the gap is from HSE06 made self-consistent with it.", "Coordinates of k are in the reciprocal axes of the conventional cell."], "values": {"band_gap_eV": 3.17, "gap_type": "indirect, but nearly direct", "valence_top_at": "near k = (0, 1, 0.17)", "conduction_bottom_at": "zone-boundary point k = (0, 1, 0)", "least_direct_gap_eV": 3.19, "least_direct_gap_at": "zone-boundary point k = (0, 1, 0)", "band_gap_with_spin_orbit_eV": 3.16, "least_direct_gap_with_spin_orbit_eV": 3.18}, "structure": {"cell": {"a": 4.338, "b": 15.314, "c": 11.238}, "sites": [["Cs", "4c", 0, 0.2604, 0.25], ["Li", "4c", 0, 0.5408, 0.25], ["Th", "4a", 0, 0, 0], ["Se", "4c", 0, 0.9507, 0.25], ["Se", "8f", 0, 0.3785, 0.5521]], "relaxed_in": "r²SCAN+rVV10", "starting_structure": "a calculated one from the Alexandria database"}, "ground_state": {"method": "r²SCAN+rVV10", "program": "dft", "energy_above_hull_meV_per_atom": 0, "band_gap_eV": 2.79, "band_gap_with_spin_orbit_eV": 2.78, "magnetic_order": "none"}, "notes_on_the_results": {"notes": ["At their nearest, the two edges' k-points lie 0.09 Å⁻¹ apart."]}, "run_times": {"this_property": ["HSE06 single point with band energies, 2 runs (12 atoms): 17 s (12 k-points, bands at 1 k-point) and 50 s (24 k-points, bands at 8 k-points) on 16 vCPUs (Intel Xeon).", "HSE06+SOC single point with band energies (12 atoms, 12 k-points, bands at 1 k-point): 63 s on 32 vCPUs (Intel Xeon).", "Together these used 51 vCPU-minutes."]}}